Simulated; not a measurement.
{"formula": "Ca3Bi2O", "space_group": "Cmcm", "property": "electric field gradients and quadrupole couplings", "method": {"name": "r²SCAN+rVV10", "program": "dft", "known_error": "In our tests on 74 crystals, 83 quadrupole couplings of various elements lay typically 10% from the measured ones, and within 25% four times in five, though small ones can be far off."}, "notes": ["The gradients are for atoms at rest. Vzz is the tensor's principal value of largest size. A coupling is the size of eQVzz/h, for the isotope's tabulated quadrupole moment Q (Stone, IAEA, INDC(NDS)-0833, 2021, and for Bi arXiv:2503.19488). A site's number counts its element's sites in the structure's order. The gradients are calculated with harder PAW data than usual, which can change the gradients at elements other than Bi by about a tenth.", "Spin–orbit coupling is left out, which can move the gradients at and beside Bi. In our tests it moved some heavy elements' by next to nothing, and Bi's in Bi₂Se₃ by over half."], "caution": "Some of these results are doubtful; see the notes after them.", "values": {"sites": {"Ca1": {"Vzz_1e21_V_per_m2": 4.76, "asymmetry": 0.82, "isotope": "43Ca", "quadrupole_coupling_size_MHz": 4.7, "highest_NQR_line_MHz": 0.934}, "Ca2": {"Vzz_1e21_V_per_m2": -4.32, "asymmetry": 0.45, "isotope": "43Ca", "quadrupole_coupling_size_MHz": 4.26, "highest_NQR_line_MHz": 0.894}, "Bi1": {"Vzz_1e21_V_per_m2": -76.9, "asymmetry": 0.17, "Vzz_axis": "along b", "isotope": "209Bi", "quadrupole_coupling_size_MHz": 785, "highest_NQR_line_MHz": 130}, "Bi2": {"Vzz_1e21_V_per_m2": 85.4, "asymmetry": 0.09, "Vzz_axis": "along a (towards a neighbouring Bi)", "isotope": "209Bi", "quadrupole_coupling_size_MHz": 871, "highest_NQR_line_MHz": 145}, "O": {"Vzz_1e21_V_per_m2": 1.04, "asymmetry": 0.96, "isotope": "17O", "quadrupole_coupling_size_MHz": 0.642, "highest_NQR_line_MHz": 0.171}}}, "structure": {"cell": {"a": 3.694, "b": 24.343, "c": 7.025}, "sites": [["Ca", "4c", 0, 0.2033, 0.25], ["Ca", "8f", 0, 0.4039, 0.5041], ["Bi", "4c", 0, 0.0016, 0.25], ["Bi", "4c", 0, 0.818, 0.25], ["O", "4c", 0, 0.6498, 0.25]], "relaxed_in": "r²SCAN+rVV10", "starting_structure": "a calculated one from the Alexandria database"}, "ground_state": {"method": "r²SCAN+rVV10", "program": "dft", "energy_above_hull_meV_per_atom": 38, "magnetic_order": "none"}, "notes_on_the_results": {"notes": ["At Bi1, a coarser mesh of k-points changes the gradient by 5%.", "At Bi2, a coarser mesh of k-points changes the gradient by 6%.", "By Löwdin's projections, Bi1's p orbital along the axis of Vzz holds 1.48 electrons, and the two across it 1.12 each on average; Bi2's p orbital along the axis of Vzz holds 1.08 electrons, and the two across it 1.46 each on average. These counts move charge from anions to cations, so they compare only between sites with like neighbours, and to about 0.03 electron. In our tests such counts followed large changes of a gradient, but not always those of about 10%.", "At Ca1, Ca2 and O, a coarser mesh of k-points may change the gradient by up to a quarter, or by 0.04 × 10²¹ V/m² where it is small.", "Where the asymmetry is near 1, Vzz's sign and axis say little."]}, "run_times": {"this_property": ["r²SCAN+rVV10 single point with electric field gradients, 2 runs (12 atoms, 800 eV cutoff): 34 s (360 k-points) and 54 s (864 k-points) on 16 vCPUs (AMD EPYC).", "r²SCAN+rVV10 single point (12 atoms, 360 k-points): 19 s on 16 vCPUs (AMD EPYC).", "Together these used 29 vCPU-minutes."]}}